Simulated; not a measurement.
{"step": "cyclo[C(CH2CH3)(SiCl2)CHCHCHCH]* → (EtCp)* + SiCl2*", "abbreviations": {"EtCp": "ethylcyclopentadienyl, C7H9"}, "face": "NiSi(111)", "about": "Part of a network of reactions for the thermal atomic layer deposition of NiSi on itself. The slab was cut from the crystal at rev-vdW-DF2's lattice (a = 5.156, b = 3.364, c = 5.600 Å), and is 8.2 Å thick, with its lowest 57% of atoms held and Ni and Si outermost. In rev-vdW-DF2 it had the lowest surface energy, by only 1 to 3%, of 39 endings of 9 low-index faces that aren't polar, each in its smallest cell, at chemical potentials midway between those of the film's equilibria with its two neighbouring solids. In rev-vdW-DF2's tests of this slab with Cl, CO and an adatom, a finer k-mesh than the energies' moved an energy of adsorption by up to 0.01 eV (0.8%), a wider cell (where the site was the same) by 0.009 eV (0.7%), and more held layers by 0.03 eV (2.3%), where the percentages are of those energies' mean size.", "method": "Plane-wave PAW DFT in our DFT code. rev-vdW-DF2 made the structures and vibrations, from starts that learned potentials proposed, and r²SCAN+rVV10, optB88-vdW and RPBE are single points on those structures. optB88-vdW is close kin to rev-vdW-DF2, so their agreement shows little, and RPBE has no dispersion, so it binds large fragments too weakly. A star marks what is adsorbed. Each fragment is alone in its cell on a clean face, where a film that grows is crowded and rough. Energies are electronic, with no zero-point energy unless they say so. The slab is Ni56Si64, with its lowest 68 atoms held, in a cell of 1.54 nm² by 27.5 Å, with a dipole correction. Its k-mesh is 2×2 shifted for structures and 3×3 shifted for energies, which are extrapolated from a Gaussian smearing of 0.2 eV. Each energy had a search for lower electronic states. rev-vdW-DF2's also tested for a magnet, and the other methods have spin only where it found one. Wavenumbers are with the slab held still, so by the reduced mass the stretch of a bond to one of its atoms is too low, by up to about half where that atom is much the lighter. Reactants and products are each at their lowest found, and apart, from runs that aren't among those timed here. Atoms count as bonded within 1.22 times the sum of their covalent radii plus 0.1 Å, and hollows of different stacking aren't told apart.", "search": "The learned potential PET-MAD began 18 scans and 40 guesses with the bonds half made, and refined the lowest, which it also tried at 24 other places. Another learned potential climbed from 32 copies of the lowest tops. DFT tried 3 of the lowest paths, and a lower one may exist. Moves between sites and conformers are taken to be faster than the step. One calculator jumped between all these structures, which is the likely cause of any warning on its trajectory's energy.", "known_errors": ["Against 15 barriers of small molecules on Ru, Rh, Ir and NiAl, derived from measurements (three are those of functionals that match molecular beams, one of them RPBE), the mean absolute error was 0.41 eV (46% of the mean size) in rev-vdW-DF2, 0.50 (55%) in r²SCAN+rVV10, 0.35 (39%) in optB88-vdW and 0.16 (18%) in RPBE. On average rev-vdW-DF2 put the 7 from the gas 0.56 eV (77%) too low, the 5 splittings on the surface 0.29 eV (31%) too low and the 3 recombinations 0.28 eV (22%) too high. In rev-vdW-DF2, 29 differences between them of over 0.2 eV (0.87 on average) were 58% off, and 86% had the right sign. So rev-vdW-DF2 missed our pass mark (0.2 eV and 25%, with differences under 50% off and 85% right in sign). RPBE met it. Trends between faces are barely tested. No measured case had a halogen, a precursor or a large ligand, or was on Mo or a silicide.", "A random 162 steps were searched again on PET-MAD alone, about three times as hard and from another seed. In rev-vdW-DF2 its top was over 0.1 eV lower (about 14% of a typical barrier) in 24, and that much higher in 11. Only 10 of the lower ones were converged saddles that lead to the products, and those were at most 0.5 eV lower.", "As a test of the program alone, VASP made r²SCAN+rVV10 single points on the same structures for 1099 steps of smaller fragments without spin. Its barriers differed from our DFT code's by a mean 0.004 eV (0.6% of their mean size), and by at most 0.03."], "outcome": "The top is a saddle that was converged on DFT's forces, with a negative curvature along its mode. DFT relaxations from its two sides gave the structures before and after it. Those could stop at 0.05 eV/Å, so either may be a shelf and no true minimum.", "top_above_the_reactants_eV": {"r²SCAN+rVV10": 1.77, "optB88-vdW": 1.63, "RPBE": 1.62}, "reaction_energy_eV": {"rev-vdW-DF2": -0.6, "r²SCAN+rVV10": -0.73, "optB88-vdW": -0.57, "RPBE": -0.59, "range": "0.16 eV, 26% of their mean size (0.16 eV without RPBE)", "signs": "agree"}, "rates": {"about": "By transition-state theory, at kT/h over the highest in free energy of the top and the two sides, with no tunnelling, diffusion or count of equivalent paths. Where two fragments meet, a constant is per site, and is to be multiplied by both coverages. The adsorbate's atoms vibrate harmonically on a rigid slab, with imaginary modes and those under 50 cm⁻¹ raised to that, which understates the entropy of what is loosely bound.", "°C": [200, 300, 400], "forward": {"rev-vdW-DF2_zero_point_change_to_the_top_eV": -0.03, "rev-vdW-DF2_prefactor_over_the_top_at_300_°C_per_s": "3.9e+13", "log10_rate_constant_per_s": {"rev-vdW-DF2": [-3.7, -0.6, 1.5], "r²SCAN+rVV10": [-5.0, -1.7, 0.6], "optB88-vdW": [-3.6, -0.5, 1.6], "RPBE": [-3.4, -0.4, 1.7], "range": [1.6, 1.3, 1.1], "range_without_RPBE": [1.4, 1.2, 1.0]}}, "backward": {"rev-vdW-DF2_zero_point_change_to_the_top_eV": -0.02, "rev-vdW-DF2_prefactor_over_the_top_at_300_°C_per_s": "3.1e+13", "log10_rate_constant_per_s": {"rev-vdW-DF2": [-10.4, -6.2, -3.2], "r²SCAN+rVV10": [-13.0, -8.3, -5.0], "optB88-vdW": [-9.8, -5.7, -2.8], "RPBE": [-9.9, -5.8, -2.8], "range": [3.2, 2.6, 2.2], "range_without_RPBE": [3.2, 2.6, 2.2]}}}, "in_rev-vdW-DF2": {"apart": {"cyclo[C(CH2CH3)(SiCl2)CHCHCHCH]*": "Si to 1 Ni; Cl to 1 Si; C to 1 Si (×2)", "(EtCp)*": "C to 1 Si (×3)", "SiCl2*": "Si to 2 Si"}, "along_the_path": {"before": {"eV_against_the_top_on_the_structures_mesh": -0.09, "parting_C8–Si9_Å": 2.12, "bonded": "Si to 1 Ni; C to 1 Si"}, "top": {"eV_against_the_top_on_the_structures_mesh": 0.0, "parting_C8–Si9_Å": 2.35, "bonded": "Si to 1 Ni and 1 Si; C to 1 Si"}, "after": {"eV_against_the_top_on_the_structures_mesh": -0.29, "parting_C8–Si9_Å": 3.7, "bonded": "Si to 1 Ni and 1 Si; C to 1 Si"}}, "at_the_top": {"bonds_to_the_slab_Å": {"Si9–Ni(s)": [2.41], "Si9–Si(s)": [2.51], "C12–Si(s)": [1.98]}, "own_bonds_Å": {"C1–C5": 1.53, "C5–C8": 1.54, "C8–Si9": 2.35, "Si9–Cl10": 2.14, "Si9–Cl11": 2.11, "C8–C12": 1.53, "C12–C14": 1.48, "C14–C16": 1.37, "C8–C18": 1.42, "C16–C18": 1.42}, "bader_charge_e": -0.53, "bader_charges_e": {"C1": 0.04, "C5": 0.05, "C8": -0.2, "Si9": 1.47, "Cl10": -0.73, "Cl11": -0.73, "C12": -0.58, "C14": -0.04, "C16": -0.0, "C18": -0.02}, "work_function_eV": {"clean": 4.92, "with_it": 4.43}, "d_band_centre_of_the_bonded_atoms_when_clean_eV": -2.01, "largest_move_of_a_slab_atom_Å": 0.14, "wavenumbers_cm-1": "65i 33 42 47 61 97 106 114 131 162 172 194 209 221 250 273 326 421 435 473 541 586 618 729 758 796 852 868 926 938 958 998 1022 1052 1060 1093 1118 1161 1212 1268 1304 1355 1362 1391 1429 1443 1457 1489 2839 2915 2942 2947 3011 3018 3106 3117 3132", "structure_Å": "C1 0.00 0.00 4.38; H2 -0.16 0.95 4.90; H3 -0.95 -0.55 4.38; H4 0.74 -0.59 4.94; C5 0.45 0.23 2.93; H6 -0.33 0.80 2.41; H7 0.51 -0.74 2.41; C8 1.83 0.90 2.79; Si9 1.35 2.95 1.78; Cl10 3.11 3.97 2.45; Cl11 -0.11 3.53 3.18; C12 2.95 0.19 2.02; H13 2.78 -0.90 2.11; C14 4.19 0.55 2.74; H15 5.19 0.25 2.42; C16 3.89 1.31 3.84; H17 4.60 1.73 4.55; C18 2.48 1.47 3.92; H19 1.96 1.97 4.73; Si(s) 0.29 1.88 -0.22; Ni(s) 0.77 4.22 -0.18; Si(s) 3.18 0.19 0.06"}}, "notes": ["Whatever has over nine atoms other than H is in a wider cell than the rest. Each energy is taken against its own cell's clean slab."], "run_times": ["a search for a fragment's poses with the learned potential PET-MAD (139 atoms): 1,125 s on 16 vCPUs (AMD EPYC).", "a search for a step's saddles with the learned potential PET-MAD (139 atoms): 3,986 s on 16 vCPUs (AMD EPYC).", "rev-vdW-DF2 search for a saddle and its ends in our DFT code, with the learned potential PET-MAD choosing the steps, 3 runs (139 atoms): 1,290 to 12,117 s each on 16 vCPUs (AMD EPYC).", "rev-vdW-DF2 relaxation of a slab in our DFT code (120 atoms): 55 s on 16 vCPUs (AMD EPYC).", "rev-vdW-DF2 single point on a slab in our DFT code, with a search for lower electronic states, 3 runs (120 to 139 atoms): 36 to 624 s each on 16 vCPUs (AMD EPYC).", "r²SCAN+rVV10 single point on a slab in our DFT code, with a search for lower electronic states, 2 runs (120 to 139 atoms): 214 to 473 s each on 16 vCPUs (AMD EPYC, Intel Xeon).", "optB88-vdW single point on a slab in our DFT code, with a search for lower electronic states, 2 runs (120 to 139 atoms): 69 to 179 s each on 16 vCPUs (AMD EPYC, Intel Xeon).", "RPBE single point on a slab in our DFT code, with a search for lower electronic states, 2 runs (120 to 139 atoms): 54 to 214 s each on 16 vCPUs (AMD EPYC, Intel Xeon).", "searches for saddles and their ends with a learned potential, and not DFT (139 atoms): 41 s on one shared H100.", "rev-vdW-DF2 relaxation of a held top in our DFT code, with the learned potential PET-MAD choosing the steps, 2 runs (139 atoms): 109 to 131 s each on 16 vCPUs (AMD EPYC).", "rev-vdW-DF2 force constants of an adsorbate by finite differences in our DFT code, 4 runs (139 atoms): 751 to 2,449 s each on 16 vCPUs (AMD EPYC, Intel Xeon)."]}